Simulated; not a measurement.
{"formula": "Cu2CdGeSe2S2", "space_group": "Fmm2", "property": "band gap", "method": {"name": "HSE06, without phonons or spin–orbit coupling, but for the values that name the coupling", "program": "dft", "known_error": "In our tests on 80 compounds of Cu or Ag, HSE06 missed the measured gap by 0.35 eV on average, and was usually too narrow."}, "structure": {"cell": {"a": 7.944, "b": 7.976, "c": 10.792}, "sites": [["Cu", "8b", 0.25, 0.25, 0], ["Cd", "4a", 0, 0, 0.228], ["Ge", "4a", 0, 0, 0.7329], ["Se", "8c", 0, 0.2324, 0.8714], ["S", "8d", 0.2248, 0, 0.6024]], "relaxed_in": "r²SCAN", "starting_structure": "a calculated one from the Open Quantum Materials Database"}, "values": {"band_gap_eV": 1.22, "gap_type": "direct", "valence_top_at": "Γ", "conduction_bottom_at": "Γ", "least_direct_gap_eV": 1.22, "band_gap_with_spin_orbit_eV": 1.2}, "ground_state": {"method": "r²SCAN", "program": "dft", "energy_above_hull_meV_per_atom": 16, "band_gap_eV": 0.48, "magnetic_order": "none"}, "notes_on_the_results": {"notes": ["The gap with spin–orbit coupling is HSE06's, less the 0.02 eV that the coupling takes from the gap in r²SCAN on this structure."]}, "run_times": {"this_property": ["HSE06 single point with band energies (8 atoms, 5×5×5 k-mesh, bands at 2 k-points): 49 s on 16 vCPUs (AMD EPYC).", "r²SCAN+SOC single point with band energies (8 atoms, 96 k-points, with a search for the band edges over many further k-points): 34 s on 16 vCPUs (Intel Xeon).", "Together these used 22 vCPU-minutes.", "Of these, the runs added for a study of the band edges with spin–orbit coupling (methods run: r²SCAN+SOC) used 9.1 vCPU-minutes.", "A calculation may also rest on runs that weren't added for it."]}}